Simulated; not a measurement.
{"formula": "C16H19NO4", "space_group": "P2_1", "property": "spin–orbit splittings at the band edges", "method": {"name": "r²SCAN with spin–orbit coupling", "program": "dft", "known_error": "In our tests on 11 semiconductors with no atom heavier than tellurium, r²SCAN's split-off energies were typically 5% under the measured ones (in Carrier and Wei, arXiv:cond-mat/0403409), while its gaps are usually too narrow, and its spin splittings have had only one test against measurement (Sakano et al., arXiv:1205.3005)."}, "notes": ["The bands, and so the gap, were made self-consistent with spin–orbit coupling, with no atom moved.", "Coordinates of k are in the reciprocal axes of the conventional cell.", "The remaining notes are on the crystal's structure and ground state.", "In a crystal of molecules, the gap in r²SCAN+rVV10 was typically 35 to 45% narrower than by G₀W₀ in our tests."], "structure": {"cell": {"a": 9.292, "b": 8.905, "c": 8.837, "beta": 103.11}, "sites": [["C", "2a", 0.0353, 0, 0.3871], ["C", "2a", 0.0022, 0.7742, 0.7092], ["C", "2a", 0.0503, 0.7541, 0.2335], ["C", "2a", 0.053, 0.6241, 0.7003], ["C", "2a", 0.1273, 0.8985, 0.3017], ["C", "2a", 0.1165, 0.8525, 0.797], ["C", "2a", 0.1655, 0.6429, 0.201], ["C", "2a", 0.1825, 0.9898, 0.1791], ["C", "2a", 0.1963, 0.6211, 0.7861], ["C", "2a", 0.2561, 0.8629, 0.4354], ["C", "2a", 0.2699, 0.9859, 0.5456], ["C", "2a", 0.2835, 0.605, 0.3465], ["C", "2a", 0.3099, 0.5076, 0.826], ["C", "2a", 0.333, 0.7335, 0.4551], ["C", "2a", 0.4432, 0.5354, 0.9533], ["C", "2a", 0.465, 0.7055, 0.584], ["H", "2a", 0.0083, 0.2058, 0.6836], ["H", "2a", 0.0325, 0.2784, 0.8732], ["H", "2a", 0.0333, 0.4289, 0.5571], ["H", "2a", 0.1057, 0.3166, 0.3455], ["H", "2a", 0.0896, 0.025, 0.0865], ["H", "2a", 0.112, 0.5394, 0.1504], ["H", "2a", 0.1327, 0.9685, 0.831], ["H", "2a", 0.219, 0.69, 0.1137], ["H", "2a", 0.2415, 0.0907, 0.2296], ["H", "2a", 0.243, 0.5204, 0.4181], ["H", "2a", 0.2584, 0.9227, 0.1295], ["H", "2a", 0.3801, 0.5531, 0.3167], ["H", "2a", 0.3739, 0.1931, 0.7359], ["H", "2a", 0.4551, 0.4456, 0.0396], ["H", "2a", 0.4631, 0.7707, 0.6878], ["H", "2a", 0.4756, 0.5859, 0.6116], ["H", "2a", 0.4362, 0.2387, 0.456], ["H", "2a", 0.4385, 0.6432, 1.0093], ["H", "2a", 0.4571, 1.0318, 0.0924], ["O", "2a", 0.1466, 0.0709, 0.511], ["O", "2a", 0.2346, 0.7615, 0.8453], ["O", "2a", 0.3697, 0.0193, 0.6563], ["O", "2a", 0.4045, 0.2864, 0.7946], ["N", "2a", 0.2879, 0.3847, 0.7465]], "relaxed_in": "r²SCAN+rVV10", "starting_structure": "a measured one from the Crystallography Open Database"}, "values": {"r²SCAN_gap_without_the_coupling_eV": 3.01, "r²SCAN_gap_with_the_coupling_eV": 3.01, "valence_top_at": "zone-boundary point k = (0.5, 0, −0.5)", "conduction_bottom_at": "zone-boundary point k = (0.5, 0, −0.5)", "valence_spin_splitting_meV": 0, "valence_spin_splitting_coefficient_α_eV_Å": "under 0.05", "conduction_spin_splitting_meV": 0, "conduction_spin_splitting_coefficient_α_eV_Å": "under 0.05"}, "ground_state": {"method": "r²SCAN+rVV10", "program": "dft", "energy_above_hull_meV_per_atom": 224, "magnetic_order": "none"}, "notes_on_the_results": {"notes": ["Without the coupling, neither edge is a threefold level that lies clear of the other bands, so no split-off energy is given.", "Spins at the valence edge: the band's two branches lie within 1 meV of each other. Near the zone-boundary point k = (0.5, 0, −0.5) they have no splitting that is linear in k, or one with a coefficient under 0.05 eV Å.", "Spins at the conduction edge: the band's two branches lie within 1 meV of each other. Near the zone-boundary point k = (0.5, 0, −0.5) they have no splitting that is linear in k, or one with a coefficient under 0.05 eV Å.", "The remaining notes are on the crystal's structure and ground state.", "Its volume ends 7% smaller and its cell's c ends 7% shorter than in the measured structure from which it began. The calculation leaves out thermal and zero-point expansion."]}, "run_times": {"this_property": ["r²SCAN single point, 2 runs (80 atoms): 16 s (18 k-points) and 48 s (60 k-points) on 16 vCPUs (Intel Xeon).", "r²SCAN single point with band energies, 3 runs (80 atoms, 18 k-points): from 20 s (bands at 10 k-points) to 36 s (bands at 47 k-points) on 16 vCPUs, summing to 87 s.", "r²SCAN+SOC single point with band energies (80 atoms, 18 k-points, with a search for the band edges over many further k-points): 5.8 min on 16 vCPUs (Intel Xeon).", "Together these used 2.2 vCPU-hours."]}}